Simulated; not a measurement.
{"material": "amorphous SiO₂/largely crystalline HfO₂ with an oxide layer of 50% Rb and 50% Sr, at 10.9×10¹⁴ cations/cm²", "family": "thinner and thicker dipole layers between amorphous silica and largely crystalline hafnia", "design": {"dopant": "Rb", "codopant": "Sr", "share": 50, "cations": 12}, "added_cations_1e14_per_cm2": {"Rb": 5.44, "Sr": 5.44}, "method": "Learned potentials made this structure. NEP89 quenched the two films, and PET-MAD relaxed them, and then, with every mass set to 25 u, melted the middle of the stack at 5000 K, held it at 3200 K for 4.5 ps, cooled it to 1400 K in 9 ps and then to 100 K, and relaxed it. r²SCAN at 500 eV (PAW, Γ point, dipole correction) then relaxed it for up to 12 steps, towards 0.12 eV/Å. Atoms tagged 0 stayed where the potentials put them, and those tagged 2 moved as one body. The undoped stacks' and crystalline oxides' values were calculated beforehand in the DFT code, with the same PAW files. A threshold shift is the vacuum step of a blank, which is the same stack with a layer of HfO₂, less this stack's. The blank's layer has as many cations as this one. What HSE06 adds to the blank is taken from a blank with eight. No cell was tested for whether bonds still join the silica to the hafnia.", "check_against_measurements": "At this dose the method failed its check. With La, Al and Y, mean shifts from the blank were 0.37 V off, where predicting no shift gives 0.29, though the three came out in the measured order. From the stack with no layer, which wasn't the check's zero, they were 0.20 V off. The measured values were interpolated or scaled from other doses, and the other elements and quantities are unchecked at this one. No measured shift was compared for Rb. Measured with Sr alone, in other stacks: the most negative of five caps of unknown dose (Kirsch et al., Applied Physics Letters, 2008), whose shifts were 0.25 to 0.6 V in size (Sivasubramani et al., VLSI Symposium 2007).", "limits": "There is no silicon channel, gate metal or fixed charge, and the layer was put at the interface by hand. The potentials have no explicit long-range electrostatics. PET-MAD's energies favour large dipoles more than r²SCAN's do, so it probably exaggerates differences between layers. The slab's free faces can set its gap. The melt's height is fixed by an assumed volume for each oxide, which the added thickness mostly repeats.", "note": "This is one small glass. Its step scatters from glass to glass by 0.6 to 1.2 V, depending on the layer, so only the mean of many is a prediction. A state's shares are as the DFT code divides it among the atoms, and another division would give other shares.", "zero_of_the_shifts": "The blank only adds HfO₂ to HfO₂, which should shift nothing, yet its vacuum step lies 0.41 ± 0.05 V from that of the stack with no layer, for an unknown cause. So the zero of these shifts is unsure by about that much, and those from the blank were mostly more negative than the measured ones.", "threshold_shift_of_all_cells_V": {"mean": -2.36, "standard_error": 0.113, "cells": 120, "mean_from_the_stack_with_no_layer": -1.944}, "r2SCAN": {"vacuum_step_hafnia_less_silica_eV": -2.798, "slab_gap_eV": 3.2, "highest_filled_state_shares": {"O": 0.95, "Si": 0.05, "Hf": 0.0, "Sr": 0.0, "Rb": 0.0}, "lowest_empty_state_shares": {"O": 0.39, "Si": 0.0, "Hf": 0.61, "Sr": 0.0, "Rb": 0.0}, "threshold_shift_V": 0.822, "largest_force_left_eV_per_angstrom": 0.101, "dopants": {"Rb": {"effective_coordination_number": 5.11, "oxygen_bond_angstrom": 2.933, "share_of_its_oxygens_on_Si": 0.69, "share_of_its_oxygens_on_Hf": 0.35}, "Sr": {"effective_coordination_number": 5.52, "oxygen_bond_angstrom": 2.499, "share_of_its_oxygens_on_Si": 0.39, "share_of_its_oxygens_on_Hf": 0.61}}, "Si_O_Si_bridges": 44, "oxygens_on_one_Si": 9, "O_O_bonds": 0}, "structure_from_the_learned_potentials": {"cell_angstrom": [10.5, 10.5, 31.0], "elements": "O O Si O Si O O O O O Si Si O O O O O O O Si O O Si O O O O O Si O O O O Si O Si O Si O O Si O O O Si O O O Si O Si Si Si Si Si O O O O O O O O O Si Si Si Si O Si O Si Hf O O O Hf Hf O O O O O O Hf Hf O O O O O O O O O O O O O O O Hf Hf O O Hf Hf O O Hf Hf O O O Hf O O Hf Hf Hf O Hf O O O O O Hf O O Hf Hf O Hf O O O O Hf Hf O O Hf Hf O O O O Sr Rb O Sr Rb O O Sr O Sr Rb Sr Rb Rb Rb O Sr", "tags": "000100110111100000111011001101010000010101100100101111111100111110000000112212212121222121111221222222112111122221221122112121122211211112121112111111111111111111111", "positions_angstrom": [[3.497, 2.172, 6.462], [4.709, 10.22, 8.789], [0.591, 2.062, 8.824], [7.394, 2.559, 9.432], [2.102, 1.363, 6.472], [1.678, 7.81, 5.364], [10.318, 6.145, 10.434], [4.286, 6.272, 15.151], [9.574, 1.588, 8.48], [8.211, 0.591, 10.839], [6.991, 4.021, 9.928], [9.71, 5.054, 11.447], [5.709, 4.109, 11.022], [1.025, 2.388, 5.807], [9.637, 4.157, 6.555], [4.038, 8.484, 6.016], [7.383, 0.137, 8.431], [5.687, 0.768, 6.622], [4.815, 7.658, 11.063], [4.029, 4.057, 10.865], [9.178, 5.701, 12.827], [10.448, 8.305, 9.097], [4.294, 1.107, 9.825], [8.358, 4.436, 10.751], [1.365, 6.654, 7.745], [8.922, 6.267, 8.176], [8.219, 7.744, 10.368], [2.358, 7.732, 10.024], [2.509, 8.99, 6.122], [8.833, 7.941, 14.059], [2.26, 10.498, 5.597], [0.734, 1.737, 10.388], [4.19, 7.248, 8.393], [8.236, 1.189, 9.299], [9.948, 6.637, 5.829], [6.011, 10.142, 7.763], [7.526, 5.428, 6.135], [3.838, 7.034, 9.92], [5.747, 3.474, 6.537], [5.488, 1.033, 10.968], [4.978, 2.168, 7.077], [7.533, 5.502, 14.771], [3.273, 4.299, 12.371], [4.911, 2.234, 8.72], [9.001, 5.64, 6.684], [6.678, 6.883, 12.794], [5.216, 6.1, 6.497], [1.629, 1.094, 8.021], [1.783, 3.58, 12.831], [0.963, 3.523, 8.184], [5.723, 8.124, 12.336], [9.346, 7.127, 9.478], [4.549, 7.866, 15.162], [1.71, 0.854, 11.388], [8.081, 6.587, 13.704], [3.66, 5.438, 10.113], [4.633, 8.388, 13.558], [1.999, 1.973, 12.593], [6.573, 4.87, 8.59], [2.074, 9.091, 7.675], [6.593, 9.506, 12.192], [3.472, 2.652, 10.434], [0.48, 4.108, 11.909], [2.999, 0.31, 10.555], [6.794, 0.639, 11.775], [6.244, 4.941, 6.983], [4.938, 7.596, 7.025], [1.471, 7.997, 8.67], [6.199, 8.6, 7.297], [1.042, 6.544, 6.146], [1.518, 5.007, 5.862], [0.704, 3.779, 6.582], [10.002, 9.08, 21.487], [7.377, 0.863, 17.33], [6.345, 6.5, 23.82], [9.845, 3.977, 23.631], [6.355, 3.792, 21.426], [8.095, 5.385, 24.113], [8.091, 9.264, 25.566], [4.462, 0.751, 17.968], [6.345, 3.976, 23.629], [7.998, 5.18, 21.931], [2.844, 6.5, 23.822], [8.11, 9.989, 21.905], [4.594, 5.386, 24.112], [1.093, 0.137, 24.098], [8.098, 6.825, 25.633], [4.68, 2.626, 21.653], [9.844, 1.257, 23.812], [5.603, 3.394, 16.132], [1.512, 7.743, 17.919], [1.177, 0.001, 21.887], [1.518, 0.217, 17.83], [4.592, 9.265, 25.57], [4.595, 6.824, 25.636], [2.686, 2.257, 20.154], [6.342, 9.228, 23.617], [4.593, 4.011, 25.582], [9.845, 6.502, 23.811], [4.592, 1.569, 25.627], [9.845, 9.231, 23.615], [6.345, 7.975, 25.203], [4.722, 6.487, 20.187], [4.64, 5.171, 21.964], [2.844, 9.226, 23.616], [8.044, 6.238, 19.868], [9.684, 3.769, 21.415], [1.268, 7.892, 21.479], [6.224, 5.135, 19.772], [1.093, 5.385, 24.111], [9.845, 7.973, 25.198], [1.095, 4.011, 25.583], [1.094, 1.569, 25.629], [10.091, 10.053, 19.763], [2.844, 7.974, 25.203], [2.844, 1.252, 23.811], [1.098, 4.646, 21.826], [5.872, 2.043, 17.544], [9.844, 2.718, 25.211], [6.344, 2.718, 25.209], [10.41, 2.271, 20.27], [2.83, 9.084, 17.845], [8.093, 4.011, 25.585], [9.481, 4.808, 19.726], [2.843, 3.976, 23.627], [3.132, 5.222, 19.873], [5.938, 8.176, 15.905], [4.593, 0.136, 24.097], [1.09, 6.824, 25.633], [6.344, 1.252, 23.815], [4.499, 1.153, 20.197], [2.993, 3.905, 21.41], [8.094, 1.569, 25.631], [1.187, 0.817, 19.731], [4.311, 7.729, 18.626], [5.98, 2.536, 19.471], [9.344, 7.469, 20.66], [1.093, 9.264, 25.569], [2.792, 9.065, 21.619], [8.094, 0.139, 24.098], [7.944, 6.928, 18.049], [6.578, 7.652, 20.358], [6.222, 9.174, 21.551], [2.844, 2.718, 25.207], [0.966, 10.148, 12.141], [3.376, 8.823, 15.855], [4.408, 7.883, 21.6], [1.516, 3.823, 14.371], [0.915, 6.315, 19.758], [5.585, 0.306, 14.789], [7.085, 1.528, 13.049], [6.474, 8.999, 18.048], [1.92, 7.438, 12.764], [7.967, 2.641, 21.528], [6.127, 10.382, 20.003], [6.299, 5.78, 16.767], [2.973, 10.036, 19.856], [8.244, 1.114, 19.755], [1.806, 0.89, 15.081], [5.456, 4.494, 13.812], [2.347, 5.093, 16.631], [9.713, 8.643, 16.654], [9.035, 3.094, 14.263], [4.537, 10.454, 21.979], [9.288, 9.142, 11.937]]}, "structure_after_r2SCAN": {"cell_angstrom": [10.5, 10.5, 31.0], "elements": "O O Si O Si O O O O O Si Si O O O O O O O Si O O Si O O O O O Si O O O O Si O Si O Si O O Si O O O Si O O O Si O Si Si Si Si Si O O O O O O O O O Si Si Si Si O Si O Si Hf O O O Hf Hf O O O O O O Hf Hf O O O O O O O O O O O O O O O Hf Hf O O Hf Hf O O Hf Hf O O O Hf O O Hf Hf Hf O Hf O O O O O Hf O O Hf Hf O Hf O O O O Hf Hf O O Hf Hf O O O O Sr Rb O Sr Rb O O Sr O Sr Rb Sr Rb Rb Rb O Sr", "tags": "000100110111100000111011001101010000010101100100101111111100111110000000112212212121222121111221222222112111122221221122112121122211211112121112111111111111111111111", "positions_angstrom": [[3.497, 2.172, 6.462], [4.709, 10.22, 8.789], [0.591, 2.062, 8.824], [7.404, 2.564, 9.45], [2.102, 1.363, 6.472], [1.678, 7.81, 5.364], [10.33, 6.114, 10.389], [4.312, 6.203, 15.047], [9.574, 1.588, 8.48], [8.206, 0.588, 10.837], [6.983, 4.024, 9.93], [9.714, 5.057, 11.426], [5.688, 4.097, 11.007], [1.025, 2.388, 5.807], [9.637, 4.157, 6.555], [4.038, 8.484, 6.016], [7.383, 0.137, 8.431], [5.687, 0.768, 6.622], [4.842, 7.653, 11.023], [4.005, 4.052, 10.842], [9.243, 5.771, 12.797], [10.448, 8.305, 9.097], [4.288, 1.102, 9.814], [8.325, 4.453, 10.793], [1.365, 6.654, 7.745], [8.922, 6.267, 8.176], [8.228, 7.721, 10.371], [2.355, 7.733, 10.026], [2.509, 8.99, 6.122], [8.809, 7.961, 14.069], [2.26, 10.498, 5.597], [0.727, 1.726, 10.386], [4.19, 7.248, 8.393], [8.236, 1.189, 9.299], [9.948, 6.637, 5.829], [6.011, 10.142, 7.763], [7.526, 5.428, 6.135], [3.832, 7.036, 9.911], [5.747, 3.474, 6.537], [5.475, 1.044, 10.968], [4.978, 2.168, 7.077], [7.554, 5.462, 14.69], [3.262, 4.283, 12.356], [4.911, 2.234, 8.72], [9.001, 5.64, 6.684], [6.706, 6.887, 12.75], [5.216, 6.1, 6.497], [1.629, 1.094, 8.021], [1.78, 3.563, 12.808], [0.963, 3.523, 8.184], [5.744, 8.118, 12.292], [9.354, 7.12, 9.468], [4.561, 7.797, 15.076], [1.709, 0.843, 11.376], [8.095, 6.597, 13.668], [3.644, 5.445, 10.117], [4.64, 8.365, 13.501], [2.014, 1.965, 12.568], [6.573, 4.87, 8.59], [2.074, 9.091, 7.675], [6.596, 9.516, 12.177], [3.445, 2.654, 10.402], [0.47, 4.095, 11.9], [3.0, 0.301, 10.553], [6.788, 0.65, 11.758], [6.244, 4.941, 6.983], [4.938, 7.596, 7.025], [1.471, 7.997, 8.67], [6.199, 8.6, 7.297], [1.042, 6.544, 6.146], [1.518, 5.007, 5.862], [0.704, 3.779, 6.582], [9.995, 8.982, 21.373], [7.373, 0.796, 17.256], [6.336, 6.391, 23.709], [9.836, 3.868, 23.519], [6.347, 3.696, 21.304], [8.086, 5.275, 24.001], [8.081, 9.154, 25.454], [4.453, 0.724, 17.889], [6.336, 3.866, 23.517], [7.99, 5.084, 21.818], [2.835, 6.39, 23.71], [8.102, 9.893, 21.795], [4.585, 5.276, 24.001], [1.084, 0.028, 23.986], [8.088, 6.716, 25.521], [4.672, 2.542, 21.555], [9.834, 1.147, 23.701], [5.611, 3.344, 16.073], [1.512, 7.677, 17.84], [1.167, -0.097, 21.781], [1.514, 0.148, 17.731], [4.583, 9.155, 25.458], [4.585, 6.715, 25.524], [2.667, 2.167, 20.079], [6.332, 9.119, 23.505], [4.583, 3.902, 25.47], [9.835, 6.393, 23.699], [4.583, 1.46, 25.515], [9.836, 9.122, 23.503], [6.336, 7.865, 25.091], [4.724, 6.4, 20.079], [4.641, 5.082, 21.852], [2.835, 9.116, 23.504], [8.039, 6.15, 19.757], [9.675, 3.681, 21.3], [1.271, 7.806, 21.337], [6.22, 5.049, 19.647], [1.084, 5.276, 24.0], [9.836, 7.863, 25.086], [1.086, 3.902, 25.472], [1.084, 1.459, 25.517], [10.08, 9.96, 19.656], [2.835, 7.865, 25.092], [2.834, 1.142, 23.699], [1.089, 4.562, 21.722], [5.884, 1.992, 17.473], [9.835, 2.609, 25.099], [6.335, 2.608, 25.097], [10.4, 2.186, 20.158], [2.831, 9.005, 17.745], [8.084, 3.901, 25.473], [9.468, 4.706, 19.606], [2.833, 3.866, 23.516], [3.133, 5.128, 19.764], [5.943, 8.107, 15.83], [4.583, 0.026, 23.985], [1.08, 6.714, 25.521], [6.334, 1.143, 23.703], [4.489, 1.075, 20.096], [2.985, 3.82, 21.298], [8.084, 1.46, 25.519], [1.177, 0.728, 19.621], [4.32, 7.657, 18.538], [6.0, 2.458, 19.407], [9.345, 7.368, 20.56], [1.084, 9.154, 25.457], [2.787, 8.981, 21.506], [8.085, 0.029, 23.986], [7.957, 6.866, 17.958], [6.58, 7.548, 20.285], [6.208, 9.086, 21.44], [2.835, 2.608, 25.095], [0.961, 10.152, 12.15], [3.382, 8.739, 15.778], [4.392, 7.795, 21.488], [1.5, 3.782, 14.35], [0.906, 6.217, 19.634], [5.61, 0.244, 14.736], [7.069, 1.551, 13.031], [6.5, 8.92, 17.943], [1.904, 7.381, 12.76], [7.965, 2.553, 21.435], [6.108, 10.288, 19.9], [6.302, 5.727, 16.661], [2.974, 9.966, 19.748], [8.238, 1.024, 19.668], [1.778, 0.767, 14.955], [5.514, 4.397, 13.714], [2.416, 4.989, 16.545], [9.725, 8.64, 16.621], [9.094, 3.102, 14.208], [4.522, 10.367, 21.875], [9.289, 9.131, 11.912]]}, "run_times": ["melt and quench of 2 cells with the learned potential PET-MAD, 64 runs (165 atoms): 2,137 to 5,387 s each on 4 vCPUs (AMD EPYC, Intel Xeon).", "r²SCAN relaxation, 121 runs (165 atoms): 129 to 1,321 s each on 16 vCPUs (AMD EPYC, Intel Xeon).", "HSE06 single point, 4 runs (165 atoms): 450 to 978 s each on 16 vCPUs (AMD EPYC, Intel Xeon)."]}